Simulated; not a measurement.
{"material": "amorphous Si₅₄Al₄₆ oxynitride with 41% N", "nominal_atomic_percent": {"Al": 18.63, "N": 24.39, "O": 35.1, "Si": 21.87}, "how_its_cells_were_made": "The learned potential PET-MAD-S 1.6 cooled 6 melts of about 100 atoms (starting temperature 3700 to 4100 K) at 81 to 91 K/ps, with its pressure corrected to DFT's, to 45% of their starting temperature, and then to 300 K in a few ps. VASP, in r²SCAN+rVV10 without spin, then relaxed each glass's atoms and volume at 0 K. Springs kept the hot anions from pairing. So fast a quench leaves more disorder than a real glass has, and the composition may really crystallise or unmix.", "cell": "Number 2 of 6. One cell's values scatter about the glass's.", "atoms_in_the_cell": {"Al": 18, "N": 24, "O": 35, "Si": 22}, "structure": {"method": "A learned potential's quench, last relaxed in r²SCAN+rVV10 by our DFT code.", "cubic_cell_side_angstrom": 10.389, "positions_angstrom": {"Al": [[0.18, 4.8, 1.3], [8.89, 8.71, 2.38], [5.71, 5.13, 0.56], [9.6, 8.21, 6.09], [7.33, 0.16, 3.66], [7.89, 5.92, 3.03], [5.39, 6.56, 3.34], [0.34, 6.5, 3.82], [2.46, 2.38, 1.7], [2.86, 5.22, 2.46], [4.12, 5.63, 5.67], [3.48, 9.2, 0.18], [1.57, 7.78, 1.37], [9.06, 3.54, 4.72], [6.33, 8.16, 1.28], [3.98, 9.2, 3.13], [6.65, 9.61, 6.71], [5.96, 5.8, 8.28]], "N": [[1.31, 6.3, 2.32], [1.19, 5.12, 10.11], [4.92, 9.9, 7.74], [5.3, 6.57, 6.74], [1.59, 3.79, 2.43], [7.73, 8.19, 6.3], [6.51, 6.5, 9.91], [0.29, 4.73, 4.76], [2.67, 9.25, 1.84], [10.25, 2.18, 4.41], [6.76, 6.22, 4.46], [10.17, 10.02, 5.97], [7.04, 1.77, 2.69], [1.88, 0.67, 7.71], [1.11, 1.18, 1.47], [3.99, 3.92, 6.38], [6.94, 0.49, 5.45], [1.41, 4.17, 7.44], [10.1, 6.47, 6.75], [9.41, 3.14, 1.17], [2.39, 6.23, 5.88], [3.53, 2.73, 8.74], [0.92, 2.44, 9.65], [3.85, 5.31, 0.9]], "O": [[3.5, 8.25, 4.47], [5.26, 2.51, 4.58], [6.49, 6.26, 1.97], [9.44, 1.27, 7.97], [7.14, 9.09, 2.68], [2.59, 7.56, 10.25], [3.72, 0.98, 5.91], [7.72, 3.2, 5.7], [5.91, 2.23, 7.27], [4.98, 0.23, 3.28], [8.32, 4.19, 3.23], [1.32, 10.36, 3.82], [9.14, 10.2, 3.51], [8.11, 8.19, 0.76], [3.07, 0.4, 9.98], [6.65, 3.81, 1.17], [9.13, 0.66, 0.14], [3.46, 5.51, 8.61], [8.96, 5.79, 1.15], [2.52, 2.73, 4.52], [9.15, 7.17, 3.36], [5.31, 9.29, 0.07], [4.87, 7.94, 2.32], [0.77, 7.9, 4.84], [9.43, 4.35, 8.53], [4.05, 5.5, 3.8], [7.33, 10.03, 8.68], [5.73, 1.45, 9.7], [5.73, 4.17, 9.07], [4.15, 2.36, 2.08], [7.56, 5.66, 7.27], [10.04, 9.44, 8.55], [9.09, 6.87, 9.13], [0.2, 8.93, 1.71], [2.56, 8.89, 6.69]], "Si": [[5.72, 10.3, 9.18], [7.86, 3.12, 1.94], [6.83, 6.75, 6.03], [1.1, 3.3, 4.0], [8.15, 6.7, 0.02], [10.3, 0.47, 4.52], [6.61, 2.08, 5.82], [2.32, 1.55, 9.09], [2.32, 7.85, 5.47], [2.78, 5.81, 10.08], [0.98, 5.4, 6.29], [3.34, 10.27, 7.05], [0.59, 4.01, 8.95], [8.89, 0.13, 9.03], [1.28, 10.13, 2.22], [5.26, 2.67, 8.7], [3.8, 2.53, 5.46], [5.36, 1.77, 2.96], [0.25, 0.21, 7.45], [3.09, 4.11, 7.78], [9.07, 5.83, 7.9], [10.25, 1.85, 0.53]]}}, "density": {"method": "The volume that VASP's r²SCAN+rVV10 gave after the learned potential's quench.", "known_error": "It was 4% from the measured density (root mean square) in 45 oxide glasses and dense films.", "g_per_cm3": 2.96}, "thermal_conductivity": {"method": "Calculated by the harmonic theory of Allen and Feldman, in r²SCAN+rVV10 without spin, by our plane-wave PAW DFT code. That relaxed the cell's atoms again at its volume, to 0.003 eV/Å, and found its force constants by perturbation theory, at 500 eV and Γ. They were interpolated to 4×4×4 wavevectors, with the long-ranged forces of the Born charges. A mode's diffusivity sums its couplings to the others by the heat flux, and we gave that sum's delta function a Gaussian's standard deviation of 1.7 meV, which is four spacings of the lower half of the modes. The modes have Bose–Einstein statistics, and the structure is frozen at every temperature. Anharmonicity, the long free paths of sound waves, any electrons' heat and a film's interfaces are left out.", "known_error": "It usually reads low, and it failed its check on films. For about 55 bulk oxide glasses at room temperature, it gave a median 0.8 of the measured value, and 0.65 to 1.1 for eight in ten. About a quarter of those were measured as diffusivities, which we multiplied by our own heat capacities. For 19 oxide and nitride films the median was 0.8 too, but that range was 0.5 to 1.6, and it predicted the changes between one laboratory's films no better than assuming none. In–Zn and In–Ga–Zn oxides read 0.45 to 0.75, and no oxide of Hf or Zr could be checked. Other temperatures are nearly unchecked, and the cold values can be much lower still, as Si₃N₄'s was at 100 K.", "cautions": ["Some of these results are doubtful; see the notes after them."], "at_300_k_w_per_m_k": 1.29, "along_x_y_and_z_at_300_k_w_per_m_k": [1.42, 1.27, 1.2], "by_temperature_w_per_m_k": {"100 K": 0.506, "150 K": 0.796, "200 K": 1.02, "250 K": 1.18, "300 K": 1.29, "400 K": 1.45, "500 K": 1.55, "600 K": 1.61}, "notes_on_the_results": {"cautions": ["In this cell, halving or doubling the Gaussian changes the value at 100 K by 12%."]}}, "dielectric_response": {"method": "Perturbation theory in r²SCAN+rVV10 by our DFT code, on a shifted 2×2×2 mesh, with the ions' part from the harmonic modes at Γ. One soft mode can dominate that part in a cell.", "known_error": "These weren't themselves checked against measurements. In 356 oxide cells both constants were a median 2% above those of a method in VASP, whose static constant erred by about 25% against measured oxides. That one was 1.6 to 1.8 times too high for five of nine films with much La or Zr, and only 0.4 to 0.6 of the four highest measured constants, those of Nb₂O₅, SrTa₂O₆, LaLuO₃ and a bismuth borate.", "electronic_dielectric_constant": 3.23, "static_dielectric_constant": 7.81, "mean_born_charges_e": {"Al": 2.79, "N": -2.24, "O": -1.91, "Si": 3.2}}, "run_times": ["r²SCAN+rVV10 relaxation, perturbation theory with a field and Allen–Feldman sums in our DFT code (99 atoms): 350 s on 16 vCPUs (AMD EPYC)."]}